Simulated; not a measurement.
{"formula": "Cs2Sn(NH2)6", "space_group": "P-3", "property": "orbital make-up of the electronic states", "method": {"name": "r²SCAN+rVV10, with Löwdin's projections of the states", "program": "our DFT code", "known_error": "In our tests on 61 crystals, our DFT code and VASP agreed within 0.05 eV on a centre and 1 point on a share nine times in ten, but another choice of orbitals often changes a share by 10 to 60% of itself, and typically moves a centre by 0.1 eV, or by 0.3 for an early metal's d and 0.7 for a metal's p."}, "notes": ["Our DFT code projects the states on free atoms' orbitals, made orthogonal by Löwdin's method, and our own script averages over energy, so counts and shares are approximate.", "A shell's centre is the mean energy of the middle 80% of its filled states, over all its element's atoms, and its marks are the means around their 10% and 90% points. Its count includes its share of the bonds, so a formally empty shell has one too.", "What a shell has below the lowest energy that is counted, as in the 2s bands of N, O and F, is left out, so its count can be short.", "Energies are from the valence-band top, and states are counted down to −12 eV, or −17 for Cs 5p and Sn 5s. A shell may have gaps between its marks, so its centre is a mean and needn't be a level. Weight in a distant band can pull a mark far out, and the centre too.", "The shares of the highest filled and the lowest empty state are means over any states that are degenerate with them. Those within 0.3 eV can differ, since a flatter band nearby can outweigh that state.", "The empty d shell of Cs isn't projected on, so the other atoms' shares take in part of that weight.", "These states are calculated without spin–orbit coupling, which would split Cs 5p and Sn 5p.", "The remaining notes are on the crystal's structure and ground state.", "The gap in r²SCAN+rVV10 is typically 20 to 30% too narrow, by our tests."], "caution": "Some of these results are doubtful; see the notes after them.", "values": {"filled_shells": {"Cs 5p": {"electrons_per_atom": 5.9, "centre_eV": -7.41, "lower_mark_eV": -7.8, "upper_mark_eV": -6.0}, "Sn 5s": {"electrons_per_atom": 0.9, "centre_eV": -7.3, "lower_mark_eV": -14.7, "upper_mark_eV": -6.1}, "Sn 5p": {"electrons_per_atom": 1.3, "centre_eV": -3.53, "lower_mark_eV": -5.3, "upper_mark_eV": -1.8}, "N 2p": {"electrons_per_atom": 4.4, "centre_eV": -3.01, "lower_mark_eV": -6.6, "upper_mark_eV": -0.3}, "H 1s": {"electrons_per_atom": 0.4, "centre_eV": -5.81, "lower_mark_eV": -7.4, "upper_mark_eV": -3.0}}, "shares_within_0.3_eV_of_the_valence_band_top_percent": {"N 2p": 94, "H 1s": 1, "the rest": 5}, "shares_within_0.3_eV_of_the_conduction_band_bottom_percent": {"H 1s": 9, "N 2p": 7, "Sn 5s": 6, "the rest": 78}, "shares_of_the_highest_filled_state_percent": {"N 2p": 95, "the rest": 4}, "shares_of_the_lowest_empty_state_percent": {"H 1s": 8, "Sn 5s": 6, "N 2p": 5, "the rest": 81}}, "structure": {"cell": {"a": 6.869, "c": 5.554}, "sites": [["Cs", "2d", "1/3", "2/3", 0.2402], ["Sn", "1a", 0, 0, 0], ["N", "6g", 0.1071, 0.3028, 0.7824], ["H", "6g", 0.0682, 0.2584, 0.6064], ["H", "6g", 0.1269, 0.7226, 0.7853]], "relaxed_in": "r²SCAN+rVV10", "starting_structure": "a calculated one from the Materials Project"}, "ground_state": {"method": "r²SCAN+rVV10", "program": "our DFT code", "energy_above_hull_meV_per_atom": 0, "magnetic_order": "none"}, "notes_on_the_results": {"notes": ["The highest energy at which Cs 5p holds most of the states is −7.29 eV, and the next band begins 0.25 eV above that.", "The rest of the states lies in shells that aren't named, such as most elements' outer s, or in no orbital, as between the atoms. At the conduction-band bottom it is so large that the named shells are a poor description. Most metals' empty p shells aren't projected on, so their neighbours' counts and shares take in part of that weight."]}, "run_times": {"this_property": ["Our DFT code, r²SCAN+rVV10 single point with density of states (21 atoms, 5×5×5 k-mesh, 10×10×10 k-mesh for the density of states): 16 s on 16 vCPUs (AMD EPYC)."]}}